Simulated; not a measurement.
{"formula": "CdZn7Se8", "space_group": "F-43m", "property": "a calculation that gave no result", "of": {"calculation": "a search for hops in a learned potential", "settings": {"ion": "Se", "by": "interstitial"}}, "method": {"name": "a search for hops in a learned potential, for the crystal as relaxed in r²SCAN", "program": "UPET 0.3.1, and the DFT code"}, "notes": ["The remaining notes are on the crystal's structure and ground state.", "The gap in r²SCAN is typically 20 to 30% too narrow, by our tests."], "structure": {"cell": {"a": 11.452}, "sites": [["Cd", "4a", 0, 0, 0], ["Zn", "4b", 0.5, 0.5, 0.5], ["Zn", "24g", 0.0007, 0.25, 0.25], ["Se", "16e", 0.3749, 0.3749, 0.3749], ["Se", "16e", 0.8692, 0.8692, 0.8692]], "relaxed_in": "r²SCAN", "starting_structure": "an ordered model of a disordered alloy, made by putting other elements into a structure from the Materials Project or the Crystallography Open Database and relaxing it with the learned potential PET-OMat"}, "ground_state": {"method": "r²SCAN", "program": "dft", "energy_above_hull_meV_per_atom": 12, "magnetic_order": "none"}, "notes_on_the_results": {"notes": ["No barrier is given for interstitial Se, since the learned potential PET-MAD lets the extra Se bond to another, as a neutral atom would and an ion wouldn't, so it may have missed the ion's own hops. So DFT had no sound path to calculate. The search ran in the learned potential PET-MAD, in a supercell of 64 atoms that repeats every 11.5 Å, with the crystal's lattice held. The interstitial and its saddles were then relaxed again in a cell of 256 atoms (19.8 Å), whose energies are given. The potential has no notion of charge. The interstitial can rest in several forms. Form A is a pair of Se atoms 2.35 Å apart that share one Se1 site. Form B, which is 0.03 eV higher, is a pair of Se atoms 2.34 Å apart that share one Se1 site. Form C, which is 0.16 eV higher, is a pair of Se atoms 2.40 Å apart that share one Se2 site. Form D, which is 0.55 eV higher, is a pair of Se atoms 2.38 Å apart that share one Se2 site. Energies are counted from the interstitial's lowest form. The interstitial's lowest hops are one from form A to form A, of 1.39 Å along ⟨110⟩, with its saddle at 0.11 eV; one from form A to form B, in which 2 atoms move together, by 1.72 and 0.78 Å, at 0.14 eV; one from form B to form B, in which 2 atoms move together, by 1.78 and 0.87 Å, at 0.15 eV; one from form B to form B, in which 3 atoms move together, by 1.90, 1.22 and 1.22 Å, at 0.16 eV; one from form A to form A, in which 3 atoms move together, by 2.68, 1.22 and 1.22 Å, at 0.20 eV. Of 40 candidate hops, 9 were followed to a saddle, and 1 of those proved to be several hops in a row. As the potential relaxes them, without DFT, the hops that it followed to a saddle cross the crystal in all three directions at 0.20 eV. That figure doesn't count as a value. Every barrier, place, length and energy here, but the perfect crystal's, comes from structures that the learned potential relaxed and DFT didn't. In the supercell the potential has 0.19 eV for the saddle that limits its own easiest path, and on the same structures, with no atom moved, a second potential, PET-OMat, has 0.08 eV.", "In hindsight, the atoms don't move in step in the hops whose moves are 1.72 and 0.78 Å; and 1.78 and 0.87 Å, though they're said to move together. At the top of each path, at least one of them has under a third of the fastest one's pace, for the length of its move."]}, "run_times": {"this_calculation": ["The learned potential PET-MAD, relaxations and nudged elastic bands for an interstitial's hops (65 atoms, at least 9 paths, minima and saddles relaxed again with 257 atoms): 5.2 min on 16 vCPUs (AMD EPYC)."]}}